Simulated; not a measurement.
{"formula": "Rb2NaTlF6", "space_group": "C2/m", "property": "orbital make-up of the electronic states", "method": {"name": "r²SCAN, with Löwdin's projections of the states", "program": "our DFT code", "known_error": "In our tests on 61 crystals, our DFT code and VASP agreed within 0.05 eV on a centre and 1 point on a share nine times in ten, but another choice of orbitals often changes a share by 10 to 60% of itself, and typically moves a centre by 0.1 eV, or by 0.3 for an early metal's d and 0.7 for a metal's p."}, "notes": ["Our DFT code projects the states on free atoms' orbitals, made orthogonal by Löwdin's method, and our own script averages over energy, so counts and shares are approximate.", "A shell's centre is the mean energy of the middle 80% of its filled states, over all its element's atoms, and its marks are the means around their 10% and 90% points. Its count includes its share of the bonds, so a formally empty shell has one too.", "What a shell has below the lowest energy that is counted, as in the 2s bands of N, O and F, is left out, so its count can be short.", "Energies are from the valence-band top, and states are counted down to −12 eV, or −17 for Rb 4p and Tl 6s. A shell may have gaps between its marks, so its centre is a mean and needn't be a level. Weight in a distant band can pull a mark far out, and the centre too.", "The shares of the highest filled and the lowest empty state are means over any states that are degenerate with them. Those within 0.3 eV can differ, since a flatter band nearby can outweigh that state.", "The rest of the states lies in shells that aren't named, such as most elements' outer s, or in no orbital, as between the atoms. At the lowest empty state it is so large that the named shells are a poor description. Most metals' empty p shells aren't projected on, so their neighbours' counts and shares take in part of that weight.", "These states are calculated without spin–orbit coupling, which would split Rb 4p and Tl 6p.", "The remaining notes are on the crystal's structure and ground state.", "The gap of a halide in r²SCAN is typically 25 to 35% too narrow, by our tests."], "values": {"filled_shells": {"Rb 4p": {"electrons_per_atom": 6.0, "centre_eV": -7.03, "lower_mark_eV": -7.1, "upper_mark_eV": -6.9}, "Tl 6s": {"electrons_per_atom": 0.6, "centre_eV": -4.25, "lower_mark_eV": -4.4, "upper_mark_eV": -4.2}, "Tl 6p": {"electrons_per_atom": 0.6, "centre_eV": -2.16, "lower_mark_eV": -5.2, "upper_mark_eV": -1.4}, "F 2p": {"electrons_per_atom": 5.7, "centre_eV": -1.02, "lower_mark_eV": -2.6, "upper_mark_eV": -0.3}}, "shares_within_0.3_eV_of_the_valence_band_top_percent": {"F 2p": 90, "the rest": 10}, "shares_within_0.3_eV_of_the_conduction_band_bottom_percent": {"Tl 6s": 39, "F 2p": 25, "the rest": 35}, "shares_of_the_highest_filled_state_percent": {"F 2p": 90, "the rest": 10}, "shares_of_the_lowest_empty_state_percent": {"Tl 6s": 36, "F 2p": 22, "the rest": 42}}, "structure": {"cell": {"a": 10.77, "b": 6.206, "c": 6.24, "beta": 125.4}, "sites": [["Rb", "4i", 0.2502, 0, 0.7496], ["Na", "2a", 0, 0, 0], ["Tl", "2d", 0, 0.5, 0.5], ["F", "4i", 0.2546, 0, 0.224], ["F", "8j", 0.0156, 0.2543, 0.2705]], "relaxed_in": "r²SCAN", "starting_structure": "a calculated one from the Alexandria database"}, "ground_state": {"method": "r²SCAN", "program": "our DFT code", "energy_above_hull_meV_per_atom": 0, "magnetic_order": "none"}, "notes_on_the_results": {"notes": ["The highest energy at which Rb 4p holds most of the states is −6.87 eV, and the next band begins 2.35 eV above that.", "The remaining notes are on the crystal's structure and ground state.", "The crystal's relaxation began in space group P2_1/c with 20 atoms in the primitive cell, and ended within 0.03 Å of the higher symmetry of space group C2/m."]}, "run_times": {"this_property": ["Our DFT code, r²SCAN single point with density of states (10 atoms, 5×5×5 k-mesh, 11×11×11 k-mesh for the density of states): 32 s on 16 vCPUs (Intel Xeon)."]}}